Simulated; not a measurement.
{"formula": "KAgFe2Br8", "space_group": "P-3", "property": "magnetic ground state among collinear orders", "method": {"name": "r²SCAN+U+rVV10 (U = 2.5 eV on Fe)", "program": "dft", "known_error": "On oxides and halides with a U in our tests, it told rightly whether a magnet has a net moment or is an antiferromagnet in 158 of 184, missed measured ordered moments by 0.3 μB on average, and gave an order to 10 of 11 that really have none. Its competing phases and elements may have used any of our builds. Put on one zero, their energies agreed within 0.13 meV per atom in nine of ten, but about one magnetic run in fifty ended in another state."}, "notes": ["The moments are spins alone, and a site's is that within a sphere whose radius is about 0.4 of its atom's shortest bond.", "A label such as Br1 counts that element's sites, in the structure's order.", "In our tests on five chlorides and bromides, the gap in r²SCAN with a U was up to 1.5 eV too narrow."], "caution": "Some of these results are doubtful; see the notes after them.", "values": {"magnetic_order": "antiferromagnetic", "kind_of_order_is_decided_in_this_method": true, "net_moment_μB_per_formula_unit": 0.0, "site_moments_μB": {"Fe": [3.86, -3.86], "Br1": [0.14, -0.14], "Br2": [0.12, -0.12]}, "list_of_orders": [{"order": "the ground state's order (spins opposed in 2/3 of the Fe–Fe pairs at 6.12 Å and 1/3 at 6.14 Å)", "energy_meV_per_magnetic_atom": -11.9}, {"order": "spins opposed in 2/3 of the Fe–Fe pairs at 6.12 Å and 2/3 at 6.14 Å", "energy_meV_per_magnetic_atom": -11.4}, {"order": "spins opposed in 1/3 of the Fe–Fe pairs at 6.12 Å and 1/3 at 6.14 Å", "energy_meV_per_magnetic_atom": -10.9}, {"order": "spins opposed in 1/3 of the Fe–Fe pairs at 6.12 Å and 2/3 at 6.14 Å", "energy_meV_per_magnetic_atom": -10.7}, {"order": "spins opposed in all of the Fe–Fe pairs at 6.12 Å and all at 6.14 Å", "energy_meV_per_magnetic_atom": -8.8}, {"order": "parallel spins", "energy_meV_per_magnetic_atom": 0}]}, "structure": {"cell": {"a": 6.671, "c": 9.528}, "sites": [["K", "1a", 0, 0, 0], ["Ag", "1b", 0, 0, 0.5], ["Fe", "2d", "1/3", "2/3", 0.2492], ["Br", "2d", "1/3", "2/3", 0.0029], ["Br", "6g", -0.0069, 0.3308, 0.3212]], "relaxed_in": "r²SCAN+U+rVV10 (U = 2.5 eV on Fe)", "starting_structure": "a calculated one from the Alexandria database"}, "ground_state": {"method": "r²SCAN+U+rVV10", "program": "dft", "energy_above_hull_meV_per_atom": 21}, "notes_on_the_results": {"notes": ["By their coarse meshes of k-points, the list's energies can be several meV off.", "Spins are opposed in 2/3 of the Fe–Fe pairs at 6.11 Å and in 1/3 at 6.14 Å. With its spins parallel, the net moment is 10.00 μB per formula unit, which counts the spin outside the spheres too.", "This is the lowest state found from nine collinear starts. The list's distances and energies, per Fe, are from rougher runs with fewer k-points, on the structure relaxed from parallel spins. With the two compared states relaxed and with the full k-points, this state lies 11.6 meV per Fe below parallel spins. The list leaves out further states, from −5.8 up."]}}